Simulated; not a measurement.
{"formula": "Y2CoGa", "space_group": "Amm2", "property": "Bader charges", "method": {"name": "r²SCAN, with Bader's analysis of the density", "program": "our DFT code", "known_error": "In our tests on over 100 crystals, our DFT code's and VASP's mean charges of an element differed by 0.01 e in the median, and by about 0.3 e at most, in perchlorates, where our DFT code's match a calculation with all the electrons."}, "notes": ["A Bader charge is not an oxidation state: in a salt it's usually smaller, and in an alloy it also counts how the atoms share the space.", "Our own script averages the atoms' charges, and gives any maximum of the density on a bond between two like atoms of a non-metal or metalloid to those atoms.", "Electrons between the atoms, as in an electride, count as an atom's unless the density has a maximum there.", "The remaining notes are on the crystal's structure and ground state.", "r²SCAN puts the magnetic metals Cr, Fe and Co too low in energy beside many of their compounds, so one that has been made can seem unstable, most of all where that element is among its competing phases.", "r²SCAN can give a metal moments that are too large, or that the real one lacks, and can choose the wrong order."], "caution": "The crystal's structure or ground state is in some doubt; see the notes after the results.", "structure": {"cell": {"a": 4.307, "b": 3.792, "c": 10.916}, "sites": [["Y", "2a", 0, 0, 0], ["Y", "2b", 0.5, 0, 0.2859], ["Co", "2a", 0, 0, 0.7054], ["Ga", "2b", 0.5, 0, 0.5762]], "relaxed_in": "r²SCAN", "starting_structure": "a calculated one from the Open Quantum Materials Database"}, "values": {"mean_charges_e": {"Y": 1.48, "Co": -1.48, "Ga": -1.47}, "mean_basin_volumes_Å3": {"Y": 17.9, "Co": 26.3, "Ga": 27.1}}, "ground_state": {"method": "r²SCAN", "program": "our DFT code", "energy_above_hull_meV_per_atom": 106, "magnetic_order": "ferromagnetic", "kind_of_order_is_decided_in_this_method": false}, "notes_on_the_results": {"notes": ["The remaining notes are on the crystal's structure and ground state.", "The magnetic order is undecided, since the lowest states are too close to rank with confidence."]}, "run_times": {"this_property": ["Our DFT code, r²SCAN single point with Bader charges (4 atoms, 2,560 k-points, spin-polarised): 45 s on 16 vCPUs (AMD EPYC)."]}}